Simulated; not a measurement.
{"formula": "Li4Br3F", "space_group": "Pmn2_1", "property": "spin–orbit splittings at the band edges", "method": {"name": "r²SCAN with spin–orbit coupling", "program": "dft", "known_error": "In our tests on 11 semiconductors with no atom heavier than tellurium, r²SCAN's split-off energies were typically 5% under the measured ones (in Carrier and Wei, arXiv:cond-mat/0403409), while its gaps are usually too narrow, and its spin splittings have had only one test against measurement (Sakano et al., arXiv:1205.3005)."}, "notes": ["The bands, and so the gap, were made self-consistent with spin–orbit coupling, with no atom moved.", "Coordinates of k are in the reciprocal axes of the conventional cell.", "The remaining notes are on the crystal's structure and ground state.", "The gap of a halide in r²SCAN is typically 25 to 35% too narrow, by our tests."], "values": {"r²SCAN_gap_without_the_coupling_eV": 5.39, "r²SCAN_gap_with_the_coupling_eV": 5.28, "valence_top_at": "near k = (0.04, 0.5, 0)", "conduction_bottom_at": "Γ", "valence_spin_splitting_meV": 8, "valence_spin_splitting_coefficient_α_eV_Å": 0.12, "conduction_spin_splitting_meV": 0, "conduction_spin_splitting_coefficient_α_eV_Å": "under 0.05"}, "structure": {"cell": {"a": 7.778, "b": 6.76, "c": 6.184}, "sites": [["Li", "2a", 0, 0.0965, 0], ["Li", "2a", 0, 0.8188, 0.4008], ["Li", "4b", 0.2055, 0.6929, 0.9984], ["Br", "2a", 0, 0.148, 0.5892], ["Br", "4b", 0.2474, 0.3284, 0.0903], ["F", "2a", 0, 0.8257, 0.0946]], "relaxed_in": "r²SCAN", "starting_structure": "a calculated one from the Alexandria database"}, "ground_state": {"method": "r²SCAN", "program": "dft", "energy_above_hull_meV_per_atom": 48, "magnetic_order": "none"}, "notes_on_the_results": {"notes": ["Without the coupling, neither edge is a threefold level that lies clear of the other bands, so no split-off energy is given.", "Spins at the valence edge: the band's two branches lie 7.8 meV apart. The edge lies 0.034 Å⁻¹ from the zone-boundary point k = (0, 0.5, 0), where time reversal makes them meet, and 2.2 meV higher than the band there. Near that point they part by 2αk, with a linear coefficient α of 0.12 eV Å along [1 0 0] and next to nothing across it. The spins keep mostly to one axis, along [0 1 0]. Their component along it makes up 100% of their squared length, with each direction of k weighted by its splitting squared. Rashba's pattern makes up 51% of the spins' squared length, with the same weights.", "Spins at the conduction edge: the band's two branches lie within 1 meV of each other. Near Γ they have no splitting that is linear in k, or one with a coefficient under 0.05 eV Å."]}, "run_times": {"this_property": ["r²SCAN+SOC single point with band energies (16 atoms, 36 k-points, with a search for the band edges over many further k-points): 73 s on 16 vCPUs (Intel Xeon)."]}}